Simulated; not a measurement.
{"formula": "Ca2MgIr3Si4", "space_group": "P-4m2", "property": "optical response and colour of a metal", "method": {"name": "r²SCAN", "program": "dft", "known_error": "In our tests on 21 metals, its reflectance near 633 nm missed the measured one by 4 percentage points in the median, but by 19 to 28 in copper, TiN and AuAl₂, and in an earlier test by 38 in VN."}, "notes": ["The spectrum is that of independent particles, without local fields or spin–orbit coupling. The free electrons' damping isn't calculated, but taken as 0.1 eV. The transitions between bands are smeared by 0.1 eV, and their lifetimes, which would smooth peaks and dips, are left out.", "A reflectance is a flat surface's at normal incidence, and the colour is that of its mirror reflection in daylight. They and ε are means over polarisations. The film is free-standing and has that mean ε, and the sunlight is AM1.5G. The sphere is far smaller than the wavelength, and a value for a range is a mean over photon energy.", "The lowest plasmon is taken as the first energy at which ε₁ rises through zero with an ε₂ under 2, or under 5 if that zero is sharp. The strongest peak of energy loss can lie far higher. Over 8 eV ε₁ often grazes zero, so the plasmon can be many eV wide, and another zero could have counted. Its energy hasn't been tested against measurement."], "structure": {"cell": {"a": 4.113, "c": 10.29}, "sites": [["Ca", "2g", 0, 0.5, 0.2582], ["Mg", "1a", 0, 0, 0], ["Ir", "1b", 0.5, 0.5, 0], ["Ir", "2g", 0, 0.5, 0.6228], ["Si", "1c", 0.5, 0.5, 0.5], ["Si", "1d", 0, 0, 0.5], ["Si", "2g", 0, 0.5, 0.855]], "relaxed_in": "r²SCAN", "starting_structure": "a calculated one from the Alexandria database"}, "values": {"unscreened_plasma_energy_of_free_electrons_eV": 4.32, "least_unscreened_plasma_energy_over_polarisations_eV": 3.06, "polarisation_of_plasmon_and_onset": "across c", "lowest_plasmon_eV": 17.74, "interband_onset_eV": null, "reflectance_percent": {"450 nm": 47, "550 nm": 54, "633 nm": 67, "650 nm": 68}, "permittivity_at_633_nm": {"ε1": -10, "ε2": 11}, "interband_ε2": {"0.5 eV": 85, "0.75 eV": 59, "1 eV": 46, "1.25 eV": 31, "1.5 eV": 23, "2 eV": 9.9, "3 eV": 8.1, "5 eV": 5.7}, "plasmonic_quality_−ε1/ε2_at_633_nm": 0.95, "colour_CIELAB": {"L*": 79, "a*": 7, "b*": 10, "C*": 12}, "sunlight_absorbed_by_an_opaque_piece_percent": 35, "daylight_through_a_10_nm_film_percent": 41, "width_of_hyperbolic_range_eV": 0.0, "absorption_of_a_small_sphere_in_water_um2_per_um3": {"400 to 700 nm": 27, "700 to 1350 nm": 4.4}, "mean_interband_ε2_from_800_to_2500_nm": 45}, "ground_state": {"method": "r²SCAN", "program": "dft", "energy_above_hull_meV_per_atom": 115, "magnetic_order": "none"}, "notes_on_the_results": {"notes": ["The free electrons' plasma energy is 4.32 eV (4.8 across c and 3.1 along c). The plasmon is given for light polarised across c, where the crystal conducts best. That polarisation's ε₁ first rises through zero at 3.40 eV, but with an ε₂ of 6.5 that is too damped to count as a plasmon. The lowest zero that is sharp, or has little loss, is the plasmon at 17.74 eV.", "For light polarised across c, the ε₂ of the transitions between bands is already over 1 at 0.3 eV, the lowest energy that is looked at, so no onset is given. A clear window, in which it stays under 1 just above the plasmon, is looked for only where the plasmon lies under 5 eV.", "At 633 nm, by axis, ε is −7.9 + 9.8i across c and −14 + 12i along c. Depending on the polarisation, it reflects 63% across c and 74% along c, a contrast of 10 points by the unrounded values.", "The absorption of a small sphere of it in water has no strong, clear peak between 0.5 and 5 eV. The sphere's plasmon needs ε₁ near −3.5 and a small ε₂.", "From 5.26 eV to 5.77 eV, ε₁ is negative for one polarisation and positive for another, and that is the widest of several such stretches. But to count as hyperbolic it has to be larger in size than ε₂ in both, and no such range is 0.05 eV wide. Within that stretch it comes nearest at 5.48 eV, where ε is 2.3 + 5.6i across c and −0.38 + 6.5i along c."]}, "run_times": {"this_property": ["r²SCAN single point with independent-particle optics (10 atoms, 384 k-points, 192-point k-mesh for the optics, 129 bands, k·p interpolation between the k-points): 80 s on 4 vCPUs (AMD EPYC)."]}}